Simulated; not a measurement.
{"formula": "TaC", "space_group": "Fm-3m", "property": "dilute substitutional solute", "of": {"solute": "Fe"}, "method": {"name": "r²SCAN supercell, relaxed in a fixed cell and corrected for its strain", "program": "dft", "known_error": "In pure non-magnetic metals, plain r²SCAN missed 22 measured heats of solution by 0.13 eV on average and up to 0.5, 32 changes of volume by 0.6 Å³ and up to 3.8, with transition metals' the worst, and 18 bindings with a vacancy by 0.07 eV and up to 0.2, and all three heats at saturation were 0.3 to 0.7 eV too high; no compound was checked."}, "notes": ["One atom of Fe took the place of one of Ta or C in a supercell of 54 atoms that repeats every 9.5 Å, and the atoms were relaxed in the fixed cell. Each of two unlike sites was calculated.", "No site between the atoms was calculated. Each relaxation kept its starting symmetry, so a lower form with less would have been missed. Zero-point motion and the entropy of vibrations are left out.", "The values leave out spin–orbit coupling."], "structure": {"cell": {"a": 4.462}, "sites": [["Ta", "4a", 0, 0, 0], ["C", "4b", 0.5, 0.5, 0.5]], "relaxed_in": "r²SCAN", "starting_structure": "a measured one from the Crystallography Open Database"}, "values": {"replaces": "Ta", "heat_of_solution_from_its_element_eV": 1.32, "chemical_potential_of_the_replaced_atom_for_that_heat_from_its_element_eV": -1.38, "heat_of_solution_at_saturation_eV": 1.32, "change_of_volume_Å3_per_solute_atom": -1.4, "solute_moment_μB": 3.2}, "ground_state": {"method": "r²SCAN", "program": "dft", "energy_above_hull_meV_per_atom": 0, "magnetic_order": "none"}, "notes_on_the_results": {"notes": ["Its heat of solution on Ta is 1.32 eV, counted from ferromagnetic bcc Fe (space group Im-3m). That is for the growth of the host that favours the solute most, with a chemical potential, counted from the element at 0 K, of −1.38 eV for Ta, in equilibrium with elemental C. It would be 3.66 eV on C, in the growth that favours each. So those differences aren't site preferences. In a growth in which the host is poorest in Ta, the Fe prefers the site of Ta to that of C by 2.70 eV. In a growth in which the host is poorest in C, the Fe prefers the site of Ta to that of C by 1.98 eV. None of the compounds of Fe that were calculated would form first in that growth, so the heat at saturation is the same. The higher that is, the less dissolves. r²SCAN puts the magnetic metal Fe too low in energy beside many of its compounds, so a heat that is counted from it may be some tenths of an eV too high, above all where the solute loses its moment.", "Relaxing moves the nearest atoms: 6 C by 0.02 Å outwards on average. By the cell's stress and the host's bulk modulus, each atom of Fe would shrink the crystal by 1.4 Å³, or 12% of a mean atom's volume. The Fe has a moment of 3.19 μB. A real solute's may fluctuate or be screened, which this calculation can't show, and its size and heat depend on it. The cell has a net moment of 3.55 μB, along the solute's."]}, "run_times": {"this_property": ["Choice of a supercell: 5 s on 16 vCPUs (Intel Xeon).", "r²SCAN single point, 3 runs (2 atoms, 18×18×18 k-mesh): 5 to 10 s each on 4 vCPUs (Intel Xeon), summing to 22 s.", "r²SCAN single point, 6 runs (54 atoms): from 13 s (3×3×3 k-mesh, spin-polarised) to 37 s (6×6×6 k-mesh, spin-polarised) on 16 vCPUs (AMD EPYC), summing to 2.1 min.", "r²SCAN relaxation in a fixed cell, 7 runs (54 atoms, 3×3×3 k-mesh): from 9 s (4 steps) to 27 s (spin-polarised, 6 steps) on 16 vCPUs (AMD EPYC), summing to 1.9 min.", "Together these used 68 vCPU-minutes.", "Its runs, timed or not, include those on the perfect crystal, but not any shared ones behind its elements' energies and its competing phases."]}}